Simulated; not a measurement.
{"material": "amorphous SiO₂/largely crystalline HfO₂ with an oxide layer of 50% Hg and 50% Lu", "family": "dipole layers between amorphous silica and largely crystalline hafnia", "design": {"dopant": "Lu", "codopant": "Hg", "share": 50}, "added_cations_1e14_per_cm2": {"Hg": 3.63, "Lu": 3.63}, "method": "Learned potentials made this structure. NEP89 quenched the two films, and PET-MAD relaxed them, and then, with every mass set to 25 u, melted the middle of the stack at 5000 K, held it at 3200 K for 4.5 ps, cooled it to 1400 K in 9 ps and then to 100 K, and relaxed it. r²SCAN at 500 eV (PAW, Γ point, dipole correction) then relaxed it for up to 12 steps, towards 0.12 eV/Å. Atoms tagged 0 stayed where the potentials put them, and those tagged 2 moved as one body. The undoped stacks' and crystalline oxides' values were calculated beforehand in the DFT code, with the same PAW files. A threshold shift is the vacuum step of a blank, which is the same stack with a layer of HfO₂, less this stack's.", "check_against_measurements": "This method missed its check: for six elements, differences between mean shifts were 0.32 V off, where 0.25 was allowed and predicting no change gives 0.44. That supports a large change's direction, and not its size. The other quantities are unchecked. No measured shift was compared for Hg. No measured shift was compared for Lu.", "limits": "There is no silicon channel, gate metal or fixed charge, and the layer was put at the interface by hand. The potentials have no explicit long-range electrostatics. PET-MAD's energies favour large dipoles more than r²SCAN's do, so it probably exaggerates differences between layers. The slab's free faces can set its gap. The melt's height is fixed by an assumed volume for each oxide, which the added thickness mostly repeats.", "note": "This is one small glass. Its step scatters from glass to glass by 0.6 to 1.2 V, depending on the layer, so only the mean of many is a prediction. A state's shares are as the DFT code divides it among the atoms, and another division would give other shares.", "zero_of_the_shifts": "The blank only adds HfO₂ to HfO₂, which should shift nothing, yet its vacuum step lies 0.26 ± 0.05 V from that of the stack with no layer, for an unknown cause. So the zero of these shifts is unsure by about that much, and those from the blank were mostly more negative than the measured ones.", "left_out_of_the_mean_because": "the gap was under 0.2 eV", "r2SCAN": {"vacuum_step_hafnia_less_silica_eV": -1.378, "slab_gap_eV": 0.013, "highest_filled_state_shares": {"Si": 0.0, "O": 0.87, "Hf": 0.03, "Lu": 0.02, "Hg": 0.08}, "lowest_empty_state_shares": {"Si": 0.01, "O": 0.71, "Hf": 0.02, "Lu": 0.02, "Hg": 0.24}, "threshold_shift_V": 0.131, "largest_force_left_eV_per_angstrom": 0.081, "dopants": {"Hg": {"effective_coordination_number": 2.12, "oxygen_bond_angstrom": 2.136, "share_of_its_oxygens_on_Si": 0.75, "share_of_its_oxygens_on_Hf": 0.38}, "Lu": {"effective_coordination_number": 5.28, "oxygen_bond_angstrom": 2.194, "share_of_its_oxygens_on_Si": 0.47, "share_of_its_oxygens_on_Hf": 0.68}}, "Si_O_Si_bridges": 38, "oxygens_on_one_Si": 21, "O_O_bonds": 0}, "structure_from_the_learned_potentials": {"cell_angstrom": [10.5, 10.5, 29.0], "elements": "Si O O O O O O Si O Si O O Si O Si Si O O O O O O O Si O Si Si Si O Si O O Si O Si O O O Si Si O O O O O O Si Si O O O O O O Si Si O O O O O Si Si O O O O Si O Si O Si Hf O O Hf O O Hf Hf Hf O O Hf O O Hf O O O O O O Hf Hf O O Hf O O O O O O O O Hf O O Hf O O Hf Hf O O Hf O O O O O O Hf O Hf O O O Hf O O O Hf Hf Hf Hf O O O O O Hf Hf Lu O Hg O O O O Lu Hg O O Hg Lu O O O Hg Lu", "tags": "111010101010111010011001010101100011111010010110000111001101001101000001211112221112221121212212111211121112221221221211222121111212212121212222111111111111111111", "positions_angstrom": [[7.149, 3.768, 12.046], [2.659, 10.166, 11.024], [1.199, 4.037, 15.449], [4.388, 4.452, 6.072], [4.461, 8.532, 10.159], [7.135, 4.186, 6.005], [2.624, 2.201, 11.793], [8.097, 5.47, 6.381], [7.302, 2.135, 11.987], [2.338, 1.19, 5.816], [6.533, 1.212, 9.765], [5.652, 2.505, 7.45], [5.274, 7.207, 9.602], [6.836, 6.721, 9.868], [10.077, 7.295, 14.391], [0.326, 8.301, 8.442], [9.255, 8.296, 13.35], [5.387, 7.601, 8.05], [7.51, 8.94, 6.983], [7.194, 10.042, 11.859], [4.351, 6.032, 10.293], [2.685, 3.723, 7.784], [7.8, 0.941, 7.574], [1.467, 3.252, 11.257], [9.202, 10.196, 5.428], [6.493, 0.905, 11.337], [0.176, 9.542, 5.759], [3.127, 5.976, 11.392], [9.549, 5.746, 5.68], [3.421, 1.111, 10.93], [10.494, 5.832, 13.84], [5.148, 8.707, 5.788], [6.307, 1.23, 8.221], [0.181, 9.492, 7.373], [2.824, 8.698, 10.358], [5.578, 3.933, 12.607], [9.597, 8.224, 9.444], [3.562, 5.918, 12.966], [7.284, 5.268, 9.179], [5.132, 10.328, 6.044], [8.11, 4.358, 13.13], [1.743, 5.409, 5.844], [5.978, 4.854, 8.286], [2.174, 4.736, 11.054], [0.517, 6.892, 7.651], [3.512, 1.67, 9.4], [4.994, 3.312, 14.008], [0.481, 6.482, 6.077], [0.49, 7.967, 5.292], [2.345, 2.781, 5.359], [3.814, 0.568, 5.499], [5.022, 8.209, 18.176], [1.812, 8.61, 9.107], [0.302, 3.308, 12.303], [2.765, 4.144, 6.214], [6.256, 7.944, 6.719], [7.426, 4.298, 10.476], [9.558, 5.769, 17.949], [8.501, 5.274, 7.956], [4.875, 0.882, 11.614], [6.557, 0.323, 5.381], [7.849, 10.387, 6.312], [6.041, 8.666, 16.908], [2.368, 7.443, 11.298], [1.267, 0.123, 5.187], [1.176, 2.712, 9.687], [5.297, 0.058, 7.67], [2.272, 2.344, 8.53], [1.971, 1.234, 7.4], [5.749, 4.013, 6.896], [7.004, 6.656, 6.101], [3.046, 4.306, 18.91], [10.008, 2.225, 23.378], [9.664, 2.069, 18.522], [7.185, 3.91, 20.116], [0.415, 6.059, 19.615], [9.728, 7.632, 19.602], [3.61, 3.974, 23.804], [2.168, 7.472, 22.283], [4.759, 5.722, 23.371], [2.118, 2.259, 15.524], [9.825, 9.795, 16.783], [4.539, 3.56, 19.522], [10.007, 5.724, 23.386], [6.008, 5.723, 21.786], [6.05, 0.472, 23.752], [0.773, 2.503, 19.636], [6.885, 5.31, 17.955], [8.859, 7.475, 23.813], [6.792, 2.345, 17.881], [8.862, 0.481, 23.813], [5.647, 10.111, 16.318], [8.86, 3.973, 23.808], [4.757, 9.22, 23.376], [9.618, 1.347, 16.586], [0.758, 9.217, 21.801], [5.753, 3.835, 15.396], [5.982, 2.104, 19.677], [2.854, 9.413, 17.532], [0.802, 3.976, 23.751], [6.755, 7.364, 20.166], [1.904, 5.408, 18.251], [10.043, 4.169, 19.814], [3.286, 9.221, 21.989], [7.859, 0.94, 15.558], [8.951, 3.37, 16.357], [2.829, 7.356, 18.072], [8.538, 2.225, 21.989], [0.802, 0.474, 23.751], [7.424, 7.474, 22.279], [9.162, 7.272, 15.705], [3.61, 7.472, 23.803], [10.009, 9.224, 23.388], [8.627, 4.046, 18.19], [8.537, 9.226, 22.002], [3.282, 5.723, 21.988], [5.968, 1.626, 16.176], [0.765, 2.223, 21.795], [1.289, 1.054, 17.084], [7.221, 0.448, 20.173], [0.756, 5.727, 21.799], [3.289, 2.221, 21.994], [6.051, 3.979, 23.751], [5.945, 5.516, 19.671], [3.611, 0.47, 23.807], [6.215, 9.258, 19.639], [7.376, 8.88, 17.903], [0.942, 7.73, 17.461], [4.837, 0.411, 19.26], [7.425, 0.475, 22.285], [2.178, 7.3, 20.034], [8.536, 5.725, 21.998], [6.05, 7.469, 23.747], [9.405, 7.899, 17.617], [7.422, 3.976, 22.279], [3.03, 0.742, 18.25], [4.757, 2.222, 23.384], [2.114, 4.085, 20.278], [6.011, 2.229, 21.801], [1.962, 0.828, 19.988], [0.801, 7.475, 23.761], [6.011, 9.218, 21.794], [2.172, 3.972, 22.278], [2.174, 0.471, 22.28], [1.321, 9.51, 16.023], [4.219, 5.633, 18.541], [9.454, 8.213, 11.394], [3.418, 3.494, 14.315], [6.133, 7.502, 15.817], [1.113, 7.859, 14.649], [2.359, 2.933, 18.219], [9.853, 3.787, 14.195], [4.226, 10.287, 13.941], [3.98, 1.73, 16.668], [3.421, 6.512, 16.154], [4.538, 7.795, 13.606], [5.383, 5.652, 16.448], [2.331, 0.436, 14.648], [0.109, 1.766, 14.935], [5.428, 1.727, 14.171], [7.804, 10.369, 13.819], [2.098, 5.726, 14.652]]}, "structure_after_r2SCAN": {"cell_angstrom": [10.5, 10.5, 29.0], "elements": "Si O O O O O O Si O Si O O Si O Si Si O O O O O O O Si O Si Si Si O Si O O Si O Si O O O Si Si O O O O O O Si Si O O O O O O Si Si O O O O O Si Si O O O O Si O Si O Si Hf O O Hf O O Hf Hf Hf O O Hf O O Hf O O O O O O Hf Hf O O Hf O O O O O O O O Hf O O Hf O O Hf Hf O O Hf O O O O O O Hf O Hf O O O Hf O O O Hf Hf Hf Hf O O O O O Hf Hf Lu O Hg O O O O Lu Hg O O Hg Lu O O O Hg Lu", "tags": "111010101010111010011001010101100011111010010110000111001101001101000001211112221112221121212212111211121112221221221211222121111212212121212222111111111111111111", "positions_angstrom": [[7.268, 3.846, 11.978], [2.7, 10.181, 11.039], [1.368, 4.256, 15.448], [4.388, 4.452, 6.072], [4.471, 8.538, 10.169], [7.135, 4.186, 6.005], [2.614, 2.216, 11.796], [8.097, 5.47, 6.381], [7.359, 2.206, 11.944], [2.338, 1.19, 5.816], [6.542, 1.192, 9.765], [5.652, 2.505, 7.45], [5.278, 7.212, 9.592], [6.83, 6.719, 9.876], [10.263, 7.481, 14.3], [0.326, 8.301, 8.442], [9.392, 8.471, 13.313], [5.387, 7.601, 8.05], [7.51, 8.94, 6.983], [7.16, 10.106, 11.939], [4.332, 6.039, 10.235], [2.685, 3.723, 7.784], [7.8, 0.941, 7.574], [1.488, 3.283, 11.233], [9.202, 10.196, 5.428], [6.518, 0.973, 11.341], [0.176, 9.542, 5.759], [3.16, 6.03, 11.37], [9.549, 5.746, 5.68], [3.424, 1.139, 10.93], [10.665, 6.008, 13.752], [5.148, 8.707, 5.788], [6.307, 1.23, 8.221], [0.181, 9.492, 7.373], [2.833, 8.72, 10.345], [5.701, 4.113, 12.501], [9.567, 8.224, 9.412], [3.687, 6.089, 12.932], [7.299, 5.29, 9.15], [5.132, 10.328, 6.044], [8.222, 4.43, 13.081], [1.743, 5.409, 5.844], [5.978, 4.854, 8.286], [2.23, 4.754, 11.136], [0.517, 6.892, 7.651], [3.515, 1.684, 9.404], [5.151, 3.545, 13.921], [0.481, 6.482, 6.077], [0.49, 7.967, 5.292], [2.345, 2.781, 5.359], [3.814, 0.568, 5.499], [5.311, 8.464, 18.021], [1.802, 8.646, 9.112], [0.278, 3.345, 12.226], [2.765, 4.144, 6.214], [6.256, 7.944, 6.719], [7.547, 4.322, 10.423], [9.792, 6.057, 17.914], [8.501, 5.274, 7.956], [4.894, 0.979, 11.628], [6.557, 0.323, 5.381], [7.849, 10.387, 6.312], [6.331, 8.947, 16.772], [2.358, 7.463, 11.272], [1.267, 0.123, 5.187], [1.186, 2.745, 9.682], [5.297, 0.058, 7.67], [2.272, 2.344, 8.53], [1.971, 1.234, 7.4], [5.749, 4.013, 6.896], [7.004, 6.656, 6.101], [3.344, 4.547, 18.737], [10.31, 2.484, 23.226], [9.896, 2.263, 18.449], [7.471, 4.173, 19.964], [0.78, 6.226, 19.498], [9.996, 7.784, 19.523], [3.912, 4.233, 23.652], [2.47, 7.731, 22.131], [5.061, 5.981, 23.219], [2.35, 2.54, 15.516], [10.046, 10.016, 16.641], [4.808, 3.79, 19.341], [10.309, 5.983, 23.234], [6.31, 5.982, 21.634], [6.352, 0.731, 23.6], [1.062, 2.707, 19.486], [7.171, 5.568, 17.81], [9.161, 7.734, 23.661], [7.092, 2.658, 17.762], [9.164, 0.74, 23.661], [5.958, 10.4, 16.192], [9.162, 4.232, 23.656], [5.059, 9.479, 23.224], [9.884, 1.554, 16.526], [1.06, 9.476, 21.649], [5.929, 4.098, 15.284], [6.264, 2.361, 19.56], [3.149, 9.651, 17.372], [1.104, 4.235, 23.599], [7.054, 7.626, 19.998], [2.204, 5.659, 18.059], [10.343, 4.38, 19.649], [3.588, 9.48, 21.837], [8.135, 1.259, 15.44], [9.234, 3.612, 16.284], [3.133, 7.627, 17.944], [8.84, 2.484, 21.837], [1.104, 0.733, 23.599], [7.726, 7.733, 22.127], [9.396, 7.428, 15.654], [3.912, 7.731, 23.651], [10.311, 9.483, 23.236], [8.863, 4.243, 18.125], [8.839, 9.485, 21.85], [3.584, 5.982, 21.836], [6.244, 1.933, 16.075], [1.067, 2.482, 21.643], [1.519, 1.259, 17.043], [7.514, 0.707, 20.003], [1.058, 5.986, 21.647], [3.591, 2.48, 21.842], [6.353, 4.238, 23.599], [6.24, 5.799, 19.533], [3.913, 0.729, 23.655], [6.502, 9.528, 19.514], [7.672, 9.124, 17.756], [1.205, 7.997, 17.356], [5.127, 0.668, 19.128], [7.727, 0.734, 22.133], [2.478, 7.539, 19.878], [8.838, 5.984, 21.846], [6.352, 7.728, 23.595], [9.671, 8.146, 17.497], [7.724, 4.235, 22.127], [3.334, 0.952, 18.128], [5.059, 2.482, 23.232], [2.386, 4.361, 20.096], [6.313, 2.488, 21.649], [2.282, 1.082, 19.855], [1.103, 7.734, 23.609], [6.313, 9.478, 21.642], [2.474, 4.231, 22.126], [2.476, 0.73, 22.128], [1.556, 9.728, 15.914], [4.508, 5.902, 18.406], [9.506, 8.314, 11.352], [3.578, 3.7, 14.238], [6.405, 7.809, 15.644], [1.288, 8.063, 14.551], [2.631, 3.184, 18.026], [10.007, 3.96, 14.103], [4.486, 10.552, 13.907], [4.249, 1.953, 16.55], [3.704, 6.806, 15.999], [4.501, 7.981, 13.65], [5.685, 5.944, 16.32], [2.571, 0.65, 14.584], [0.421, 1.942, 14.863], [5.618, 1.972, 14.099], [7.98, 10.551, 13.796], [2.258, 5.93, 14.641]]}, "run_times": ["melt and quench of 2 cells with the learned potential PET-MAD, 64 runs (162 atoms): 2,402 to 5,779 s each on 4 vCPUs (AMD EPYC, Intel Xeon).", "r²SCAN relaxation, 122 runs (162 atoms): 155 to 1,559 s each on 16 vCPUs (AMD EPYC, Intel Xeon).", "HSE06 single point, 3 runs (162 atoms): 502 to 911 s each on 16 vCPUs (AMD EPYC, Intel Xeon)."]}